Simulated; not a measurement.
{"formula": "Cs4PbBr6", "space_group": "R-3c", "property": "the optical frequencies, with the atoms that move in each", "method": {"name": "lattice dynamics at Γ, starting from the crystal as relaxed in SCAN", "program": "VASP 6.6.1", "run_in": "SCAN", "as_run": ["VASP calculated the vibrations at Γ from displacements in SCAN, for the relaxed crystal."], "in_general": "The harmonic frequencies at the zone centre of the primitive cell are calculated in the ground state's own method and magnetic order, for a metal or an insulator. They leave out the longitudinal shift, anharmonicity and the rest of the zone, so they can't show that a crystal is stable. Against 15 or more crystals' measurements, r²SCAN's and HSE06's highest frequency was typically 2 or 3% off, more if soft. Our DFT code gives the force constants, or VASP the forces on displaced atoms, from which our own scripts take them. The scripts impose the crystal's symmetry and the acoustic sum rule, and find the modes."}, "notes": ["VASP calculated the vibrations at Γ from displacements in SCAN, for the relaxed crystal."], "structure": {"cell": {"a": 13.743, "c": 17.355}, "sites": [["Cs", "6a", 0, 0, 0.25], ["Cs", "18e", 0.3761, 0, 0.25], ["Pb", "6b", 0, 0, 0], ["Br", "36f", 0.0289, 0.1929, 0.3985]], "relaxed_in": "SCAN", "starting_structure": "a measured one from the Crystallography Open Database"}, "values": {"lowest_optical_vibration_at_Γ_in_cm⁻¹": 20, "highest_vibration_at_Γ_without_the_longitudinal_shift_in_cm⁻¹": 123}, "notes_on_the_results": {"notes": ["Optical vibrations at Γ in cm⁻¹, each with the element that has the largest share of its kinetic energy: 20 (×2, 66% Cs), 34 (×2, 44% Br), 36 (81% Cs), 37 (41% Pb), 38 (×2, 63% Cs), 39 (56% Cs), 40 (×2, 82% Cs), 41 (78% Cs), 44 (53% Br), 44 (×2, 92% Cs), 45 (51% Br), 48 (×2, 58% Cs), 48 (×2, 75% Cs), 50 (70% Br), 52 (55% Cs), 53 (64% Br), 55 (×2, 50% Cs), 57 (×2, 83% Cs), 58 (82% Br), 61 (×2, 83% Br), 62 (59% Cs), 63 (×2, 89% Br), 64 (67% Br), 68 (×2, 60% Br), 69 (×2, 67% Br), 71 (86% Cs), 73 (×2, 86% Br), 76 (×2, 96% Br), 81 (×2, 67% Br), 83 (×2, 75% Br), 85 (57% Br), 86 (99% Br), 86 (98% Br), 89 (×2, 48% Br), 94 (52% Cs), 97 (45% Cs), 97 (51% Br), 102 (×2, 99% Br), 104 (×2, 58% Br), 107 (×2, 97% Br), 121 (99% Br), 123 (100% Br). In a polar crystal these are the transverse frequencies.", "Each element's frequency in cm⁻¹, if one of its atoms moved in every primitive cell, all in step, with the other atoms held, as a root mean square over sites and directions: Cs 54, Pb 71 and Br 77. The root mean square of all the frequencies at Γ, with the three acoustic ones as zero, is 69 cm⁻¹."]}, "run_times": {"this_calculation": ["VASP, SCAN forces in one displaced cell for Γ phonons, 14 runs (22 atoms, 3×3×3 k-mesh): 5.7 to 11 min each on 16 vCPUs, summing to 1.8 h."]}}